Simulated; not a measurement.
{"formula": "BaGa2Si2O8", "space_group": "C2/c", "property": "point defect", "of": {"defect": "Sn on Ga's site", "site": ["Ga", "8f", 0.0762, 0.1239, 0.534]}, "method": {"name": "DD-RSH-CAM supercell at one k-point, with the atoms held where r²SCAN left them after a search in PBEsol, and corrected for its size", "program": "VASP 6.6.1, with our DFT code for the band gap and the permittivities, and pydefect 0.10.1 for the correction", "known_error": "Seventeen donors' levels were 0.19 eV from measured ones on average, but the six deeper than 0.1 eV were 0.4 off and the worst 1.7."}, "notes": ["Charges from +1 to −1 were calculated, in a supercell of 104 atoms whose images lie 12.0 Å apart. There, at one mean-value k-point, away from Γ, VASP relaxed twelve defect structures with PBEsol, and then, with r²SCAN, the best at each charge that the defect held. A relaxation stops, often at its first step in the second functional, once it is predicted to gain under 4 meV more in the first or 8 meV in the second, and that gain is counted. One that runs out of steps may have up to 50 meV left. The size correction (after Kumagai and Oba) uses a static permittivity of 6.3 to 9.7 by axis. Of two sites it is on the one that is lowest at a charge of +1, by 0.29 eV in PBEsol. Its other charges were started only there, and on another site its levels may differ.", "Only the nearest neighbours are listed, so longer bonds may be left out.", "In our tests on nine oxides of Zn, Cd or main-group metals, DD-RSH-CAM's gap was always wider than the measured one, by 0.7 eV on average. So this gap may be too wide, and levels may lie nearer one edge or both than is given.", "The remaining notes are on the crystal's structure and ground state.", "A real form can lie above another if it is made at high pressure or temperature. DFT can also misrank two forms, as r²SCAN puts rutile above anatase, and hcp Co above bcc.", "The gap in r²SCAN is typically 20 to 30% too narrow, by our tests."], "caution": "Some of these results are doubtful; see the notes after them.", "structure": {"cell": {"a": 13.497, "b": 13.243, "c": 8.75, "beta": 100.86}, "sites": [["Ba", "8f", 0.1861, 0.2499, 0.2157], ["Ga", "8f", 0.0762, 0.1239, 0.534], ["Ga", "8f", 0.1301, 0.434, 0.886], ["Si", "8f", 0.0766, 0.3621, 0.5204], ["Si", "8f", 0.1444, 0.0706, 0.9046], ["O", "8f", 0.0447, 0.3676, 0.9917], ["O", "8f", 0.0604, 0.1172, 0.9967], ["O", "8f", 0.1072, 0.2496, 0.4689], ["O", "8f", 0.1159, 0.4308, 0.3894], ["O", "8f", 0.1353, 0.051, 0.3984], ["O", "8f", 0.1376, 0.3838, 0.6951], ["O", "8f", 0.1425, 0.1187, 0.7341], ["O", "8f", 0.2499, 0.1159, 0.0043]], "relaxed_in": "r²SCAN", "starting_structure": "a measured one from the Crystallography Open Database"}, "values": {"host_band_gap_eV": 8.6, "stable_charges": [1, 0, -1], "transition_levels": [{"charges": "+1/0", "above_valence_band_eV": 6.23, "below_conduction_band_eV": 2.37}, {"charges": "0/-1", "above_valence_band_eV": 6.5, "below_conduction_band_eV": 2.1}]}, "ground_state": {"method": "r²SCAN", "program": "our DFT code", "energy_above_hull_meV_per_atom": 10, "magnetic_order": "none"}, "notes_on_the_results": {"notes": ["VASP then ran DD-RSH-CAM on three of the defect's structures and on the perfect cell, with the atoms held. Those are the states that were stable in r²SCAN or might become so, and the hybrid hasn't tested any other charge. The valence-band top is the perfect cell's highest level, moved by r²SCAN's step from its k-point to the true top, and the gap of 8.6 eV is DD-RSH-CAM's by our DFT code. DD-RSH-CAM's share of exact exchange falls from 100% at short range to 37% at long range, which is the inverse of the crystal's electronic permittivity, and is half way between at 0.4 Å.", "As the Fermi level rises through the gap, the defect's charge goes from +1 to 0, then −1. (+1/0) lies 6.23 eV above the valence-band top and 2.37 eV below the conduction-band bottom. (0/−1) lies 6.50 eV above the valence-band top and 2.10 eV below the conduction-band bottom.", "Counting from the valence-band top, the study from r²SCAN's energies, in HSE06's gap of 6.0 eV, has (+1/−1) at 4.18 eV. That puts (+1/−1) 1.82 eV below HSE06's conduction-band bottom.", "At a charge of +1, it has 5 O at 1.94 to 2.27 Å, where Ga had 4 O at 1.82 Å. At a charge of 0, with one unpaired electron and 61% of the atoms' spin on one Sn and one O, it has 4 O at 2.02 to 2.09 Å, where Ga had 4 O at 1.82 Å, and lies 0.3 Å off the site. At a charge of −1, it has 4 O at 2.10 to 2.40 Å, where Ga had 4 O at 1.82 Å, and lies 0.6 Å off the site, and one O atom has moved 1.1 Å off its site.", "At a charge of −1, DD-RSH-CAM leaves a force of 0.8 eV/Å, net of any in the perfect cell, on an atom, so that state might gain up to some tenths of an eV by relaxing.", "The remaining notes are on the crystal's structure and ground state.", "The crystal lies 10 meV per atom above another structure of this formula, one built by analogy with a form of BaAl₂Si₂O₈, in space group P2_1/c."]}, "run_times": {"this_property": ["Our DFT code, r²SCAN DFPT permittivity and Born charges with their ground state (52 atoms, 18 k-points, further k-points of its own for the field's response): 41 s on 16 vCPUs (AMD EPYC).", "Our DFT code, RPA@r²SCAN dielectric matrix at one q-point with its ground state (52 atoms, 1 k-point, 3,204 empty bands, 100 eV screening cutoff): 2.9 min on 16 vCPUs (AMD EPYC).", "Our DFT code, DD-RSH-CAM single point (52 atoms, 8 k-points): 3.6 min on 32 vCPUs (AMD EPYC).", "Our DFT code, r²SCAN single point (52 atoms, 18 k-points): 15 s on 16 vCPUs (AMD EPYC).", "Our DFT code, HSE06 single point (52 atoms, 8 k-points): 4.4 min on 32 vCPUs (AMD EPYC).", "Our DFT code, r²SCAN single point with band energies (52 atoms, 30 k-points, bands at 4 k-points): 23 s on 16 vCPUs (AMD EPYC).", "Our DFT code, r²SCAN DFPT Γ-point phonons, permittivity and Born charges with their ground state (52 atoms, 18 k-points, further k-points of its own for the field's response): 5.2 min on 16 vCPUs (Intel Xeon).", "pydefect, finite-size charge corrections, 13 runs: 2 to 3 s each on 4 vCPUs, summing to 29 s.", "Its runs, timed or not, include those on the perfect crystal, and the semilocal search for the defect's structures."]}}